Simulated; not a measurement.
{"material": "PtTeSe on SnSe₂", "family": "stacked monolayers of unlike semiconductors", "design": {"first": "SnSe2", "second": "PtTeSe"}, "what": "The band offsets of one monolayer on another. The barrier for an electron is the second sheet's conduction edge less the first's, and for a hole the first's valence edge less the second's. Where a sheet's two faces are of different elements, the one named last faces the other sheet. A polar sheet's free structure may be given either way up. No sheet's stability was tested. Structures are Cartesian, in Å.", "method": "Each free sheet is relaxed in r²SCAN+rVV10 within its structure type, after a rough relaxation in PBEsol. Its band edges against the vacuum are HSE06's, with r²SCAN's shift by spin–orbit coupling. A slightly strained common cell, relaxed in r²SCAN+rVV10, adds the dipole that joining makes. It stands for a twisted or incommensurate stack, on which the spacing and binding depend. The sheets' mixing of states and screening of each other are left out, as are excitons, and an alloy is one ordered cell. All is in VASP, without spin polarisation.", "check_against_measurements": {"summary": "No barrier for electrons was scored against a measurement in this family. Five between dichalcogenides of Mo, W or Pt were missed by 0.07 eV on average (Baranowski 2017, Li 2021, Catanzaro 2023, Zhao 2024, Zhang 2025). The one that was found for another sheet, from MoS₂ into BN, is converted from two measurements for holes that disagree (Xing 2020, Huberich 2026), and the calculation is 1.3 eV under their mean. The barrier for holes failed its check, mostly through doubtful measurements that it missed by up to 2.8 eV, as from WSe₂ into SnS₂ (Zribi 2019). It was 0.4 to 0.5 eV too small into BN from three dichalcogenides (Ulstrup 2019, Sushko 2020, Magorrian 2022), and 0.4 too large from MoSe₂ into PbI₂ (Xiao 2020). From WS₂ into GaS it is 0.97 eV, against 0.58 for stoichiometric GaS and 0.92 for a sulphur-poor film (Lu 2021). The least change below is a guess from those misses. No binding energy was checked.", "properties": {"barrier for electrons": {"bar": "unchecked", "least_change_taken_as_resolved": "0.6 eV"}}, "failed": {"barrier for holes": "an error in a change of 1.12 eV, against a bar of 0.35 and 1.07 for predicting no change, mostly through three doubtful measurements among nine"}}, "caution": "Some of these results are doubtful; see the notes after them.", "first": {"name": "SnSe2", "formula": "SnSe2", "structure_type": "octahedra, like CdI₂", "edges_against_the_facing_vacuum_eV": {"r2SCAN": {"valence": -6.34, "conduction": -5.214}, "HSE06": {"valence": -6.574, "conduction": -5.08}, "HSE06_with_spin_orbit_shift": {"valence": -6.52, "conduction": -5.068}}, "edges_in_this_cell's_zone": ["Γ", "M"], "gap_eV": 1.452, "least_direct_gap_eV": 1.83, "vacuum_rise_from_far_to_facing_side_eV": -0.0, "before_relaxing": {"symbols": ["Se", "Sn", "Se"], "cell": [[3.7037, 0.0, 0.0], [-1.85185, 3.207498, 0.0], [0.0, 0.0, 16.922763]], "positions": [[-0.0, 2.138332, 7.0], [0.0, 0.0, 8.461381], [1.85185, 1.069166, 9.922763]]}, "relaxed": {"symbols": ["Se", "Sn", "Se"], "cell": [[3.819432, 0.0, 0.0], [-1.909716, 3.307725, 0.0], [0.0, 0.0, 17.158352]], "positions": [[-0.0, 2.20515, 7.0], [-0.0, 0.0, 8.579176], [1.909716, 1.102575, 10.158352]]}}, "second": {"name": "PtTeSe", "formula": "PtTeSe", "structure_type": "octahedra, like CdI₂", "edges_against_the_facing_vacuum_eV": {"r2SCAN": {"valence": -5.848, "conduction": -4.722}, "HSE06": {"valence": -5.997, "conduction": -4.565}, "HSE06_with_spin_orbit_shift": {"valence": -5.727, "conduction": -4.596}}, "edges_in_this_cell's_zone": ["Γ", "0.82 Å⁻¹ from Γ"], "gap_eV": 1.131, "least_direct_gap_eV": 1.656, "vacuum_rise_from_far_to_facing_side_eV": 0.883, "before_relaxing": {"symbols": ["Se", "Pt", "Te"], "cell": [[3.6608, 0.0, 0.0], [-1.8304, 3.170346, 0.0], [0.0, 0.0, 17.188142]], "positions": [[-0.0, 2.113564, 7.0], [0.0, 0.0, 8.444454], [1.8304, 1.056782, 10.188142]]}, "relaxed": {"symbols": ["Se", "Pt", "Te"], "cell": [[3.832608, 0.0, 0.0], [-1.916304, 3.319136, 0.0], [0.0, 0.0, 16.727501]], "positions": [[-0.0, 2.212757, 7.0], [-0.0, 0.0, 8.309944], [1.916304, 1.106379, 9.727501]]}}, "alignment": "type II, with electrons in SnSe₂ and holes in PtTeSe, 0.57 eV apart", "barriers_from_first_into_second_eV": {"electron": 0.56, "hole": -0.88}, "stack": {"principal_strains": [[0.0017, 0.0017], [-0.0017, -0.0017]], "spacing_A": 3.387, "rigid_binding_meV_per_A2": 14.02, "rise_of_second_sheet_by_the_dipole_eV": 0.088, "before_relaxing": {"symbols": ["Se", "Sn", "Se", "Se", "Sn", "Se", "Se", "Sn", "Se", "Se", "Sn", "Se", "Se", "Sn", "Se", "Se", "Sn", "Se", "Se", "Sn", "Se", "Se", "Pt", "Te", "Se", "Pt", "Te", "Se", "Pt", "Te", "Se", "Pt", "Te", "Se", "Pt", "Te", "Se", "Pt", "Te", "Se", "Pt", "Te"], "cell": [[10.122712, 0.0, 0.0], [5.061356, 8.766526, 0.0], [0.0, 0.0, 23.161853]], "positions": [[10.122712, 5.844351, 7.0], [8.676611, 7.514165, 8.579176], [7.95356, 5.426897, 10.158352], [3.615254, 4.59199, 7.0], [12.291865, 6.261804, 8.579176], [11.568814, 4.174536, 10.158352], [7.230509, 3.339629, 7.0], [5.784407, 5.009444, 8.579176], [5.061356, 2.922175, 10.158352], [10.845763, 2.087268, 7.0], [9.399662, 3.757083, 8.579176], [8.676611, 1.669815, 10.158352], [4.338305, 0.834907, 7.0], [2.892204, 2.504722, 8.579176], [2.169153, 0.417454, 10.158352], [13.014916, 8.349073, 7.0], [6.507458, 1.252361, 8.579176], [10.845763, 7.931619, 10.158352], [6.507458, 7.096712, 7.0], [0.0, 0.0, 8.579176], [4.338305, 6.679258, 10.158352], [12.601865, 5.596897, 13.434352], [11.878814, 7.684165, 14.744296], [10.432713, 6.01435, 16.161853], [8.986611, 4.344537, 13.434352], [8.26356, 6.431804, 14.744296], [6.817458, 4.76199, 16.161853], [1.756102, 1.839815, 13.434352], [11.155763, 3.927083, 14.744296], [9.709662, 2.257268, 16.161853], [5.371356, 3.092176, 13.434352], [4.648305, 5.179444, 14.744296], [3.202204, 3.509629, 16.161853], [8.26356, 0.587454, 13.434352], [7.540509, 2.674722, 14.744296], [6.094407, 1.004907, 16.161853], [9.709661, 8.101619, 13.434352], [3.925254, 1.422361, 14.744296], [7.540509, 8.519072, 16.161853], [6.094407, 6.849258, 13.434352], [0.31, 0.17, 14.744296], [14.047967, 7.266711, 16.161853]]}, "relaxed": {"symbols": ["Se", "Sn", "Se", "Se", "Sn", "Se", "Se", "Sn", "Se", "Se", "Sn", "Se", "Se", "Sn", "Se", "Se", "Sn", "Se", "Se", "Sn", "Se", "Se", "Pt", "Te", "Se", "Pt", "Te", "Se", "Pt", "Te", "Se", "Pt", "Te", "Se", "Pt", "Te", "Se", "Pt", "Te", "Se", "Pt", "Te"], "cell": [[10.122712, 0.0, 0.0], [5.061356, 8.766526, 0.0], [0.0, 0.0, 23.28562]], "positions": [[10.121456, 5.843931, 7.002855], [8.674829, 7.514077, 8.581774], [7.948234, 5.431247, 10.164117], [3.613981, 4.594886, 7.002337], [12.292246, 6.261108, 8.583971], [11.566561, 4.171275, 10.167364], [7.230996, 3.340648, 7.002106], [5.78507, 5.012931, 8.578275], [5.054273, 2.918182, 10.143918], [10.848365, 2.08511, 7.002167], [9.400621, 3.757623, 8.583847], [8.680739, 1.680619, 10.159069], [4.337442, 0.831379, 7.00129], [2.890023, 2.504223, 8.579434], [2.172069, 0.409684, 10.164], [13.01748, 8.350798, 7.001407], [6.508639, 1.251019, 8.576286], [10.856949, 7.930496, 10.159102], [6.505454, 7.096722, 7.0], [0.000624, -0.001628, 8.580391], [4.334941, 6.679973, 10.166376], [12.600403, 5.599244, 13.540948], [11.877677, 7.682996, 14.859516], [10.430689, 6.013437, 16.28562], [8.993378, 4.340576, 13.543322], [8.262012, 6.431323, 14.858504], [6.817219, 4.760124, 16.281241], [1.753627, 1.849604, 13.542865], [11.1567, 3.928319, 14.858823], [9.714296, 2.257276, 16.281893], [5.376267, 3.094941, 13.564888], [4.648695, 5.182513, 14.858997], [3.202659, 3.512034, 16.282712], [8.258809, 0.577318, 13.548781], [7.543485, 2.673214, 14.860746], [6.093574, 1.004128, 16.281383], [9.701062, 8.100813, 13.548963], [3.9228, 1.422199, 14.859909], [7.539885, 8.517236, 16.2795], [6.099457, 6.848944, 13.540309], [0.31109, 0.170009, 14.854891], [14.046595, 7.269975, 16.280101]]}}, "notes_on_the_results": {"warnings": ["One barrier is too near zero for this method to settle the type of alignment."]}, "run_times": ["r²SCAN+rVV10 relaxation of a free sheet in VASP, on 8×8 k-points, 2 runs (3 atoms): 211 to 278 s each on 16 vCPUs (AMD EPYC).", "r²SCAN and HSE06 bands of a free sheet in VASP, on 12×12 k-points, 2 runs (3 atoms): 87 to 139 s each on 16 vCPUs (Intel Xeon).", "r²SCAN bands of a free sheet with spin–orbit coupling in VASP, on 24×24 k-points, 2 runs (3 atoms): 206 to 518 s each on 16 vCPUs (AMD EPYC).", "r²SCAN+rVV10 search for the stack's spacing in VASP, on 2×2 k-points (42 atoms): 721 s on 16 vCPUs (Intel Xeon).", "r²SCAN+rVV10 relaxation of the stack in VASP, on 2×2 k-points (42 atoms): 738 s on 16 vCPUs (AMD EPYC).", "r²SCAN+rVV10 energy and dipole of the stack in VASP, on 2×2 k-points (42 atoms): 465 s on 16 vCPUs (AMD EPYC).", "r²SCAN+rVV10 energy and dipole of the stack's lower sheet in VASP, on 2×2 k-points (21 atoms): 227 s on 16 vCPUs (AMD EPYC).", "r²SCAN+rVV10 energy and dipole of the stack's upper sheet in VASP, on 2×2 k-points (21 atoms): 155 s on 16 vCPUs (AMD EPYC)."]}